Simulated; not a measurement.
{"reaction": "HfCp2H2 → HfCp2H + H", "what": "Loss of H from bis(cyclopentadienyl)dihydridohafnium as a radical, in the gas", "ligands": {"Cp": "cyclopentadienyl"}, "about": "Each species is calculated as one uncharged molecule in vacuum, in its lowest form found, whatever its form in a real solid, liquid or vapour. Molecules are chosen to fill series, and some have never been made.", "series": ["Loss of H from MCp2H2 as a radical, in the gas", "Loss of X from HfCp2X2 as a radical, in the gas", "Loss of H from HfHₙCp₄₋ₙ as a radical, in the gas"], "method": {"program": "The DFT code, in Gaussian basis sets, with all electrons and scalar relativity (X2C).", "structures": "Shapes, conformers and spins were searched with the learned potential OrbMol-v2. The lowest few of each spin were then relaxed in PBE0-D3(BJ), which also gave the harmonic vibrations. That used x2c-TZVPPall on C and H, and the energies' basis on other atoms.", "energies": "Single points on those structures, each with a search for lower electronic states, in x2c-TZVPPall (quadruple zeta from K on) with added diffuse functions, and with no counterpoise correction. Open shells are unrestricted, and so is a singlet where that lowers it. Each species has the spin that is lowest in ωB97M-V, which is the main method. ωB97M(2) is a double hybrid. Its second-order term can fail badly for a partly filled d shell, above all in the first row.", "CCSD(T)": "On restricted Hartree–Fock orbitals, in x2c-TZVPPall, plus MP2's change on going to x2c-QZVPPall with added diffuse functions. Hf to Hg instead have cc-pwCVTZ-PP and cc-pwCVQZ-PP, with core potentials. The valence is correlated, with any shells just under it, and the rest is frozen. It isn't extrapolated to a complete basis.", "thermal_terms": "An ideal gas at 1 bar, of rigid rotors with PBE0-D3(BJ)'s unscaled harmonic vibrations. The entropy of modes under about 100 cm⁻¹ is damped by Grimme's formula. Only one conformer counts, so entropies and free energies of floppy molecules are rough. All the methods share these terms, and the spin–orbit shift.", "charges_and_bond_orders": "Intrinsic charges and spin populations come from the DFT code's own form of intrinsic atomic orbitals, and bond orders are Wiberg–Mayer indices in similar orbitals.", "spin_orbit_coupling": "Its shift is that of self-consistent two-component PBE0, in a triple-zeta basis with spin–orbit core potentials on heavy atoms. A light degenerate radical has its first-order lowering instead, and a free F, Cl or Br atom has its hydride's shift plus that lowering (an atom's from the DFT code's built-in PBE atom)."}, "check_against_measurements": "This reaction counts as unchecked, as the check had too few cases like it. On 30 measured transition metals' bond enthalpies (nearly all to F, Cl or methyl, and none of them to Zr or Hf), ωB97M-V is off by a mean of 18 kJ/mol (4.8%), and passes the marks that were set beforehand.", "check_of_the_search": "Of 139 random reactions that were searched again, with 2.5 times the effort and other random starts, 0 of 263 species and 2 of 32 saddles came out over 4 kJ/mol lower. The largest fall in a barrier was 41 kJ/mol (13%). The reaction enthalpies moved by a mean of 0.1 kJ/mol (0.04%). That leaves out 1 whose repeat hadn't ended.", "products_less_reactants": {"enthalpy_at_298_K_kJ_per_mol": {"ωB97M-V": 312.0, "PBE0-D3(BJ)": 297.3, "r²SCAN-D4": 301.5, "ωB97M(2)": 312.6, "CCSD(T)": 311.3}, "agreement": "The 5 values agree on its sign. They span 15 kJ/mol, or 5% of ωB97M-V's.", "its_parts_kJ_per_mol": {"ωB97M-V electronic energy": 327.7, "spin–orbit shift": -0.4, "PBE0-D3(BJ) zero-point energy": -21.8, "heating to 298 K": 6.5}, "PBE0-D3(BJ)_entropy_at_298_K_J_per_mol_K": 120, "ωB97M-V_Gibbs_energy_at_1_bar_kJ_per_mol": {"298 K": 276, "500 K": 252, "700 K": 228}, "D3(BJ)_dispersion's_part_of_PBE0's_value_kJ_per_mol": 4.5}, "the_broken_bond_in_PBE0-D3(BJ)": {"ligand": "H", "distances_Å": {"Hf–H": 1.843}, "bond_order": 0.81, "relaxed_force_constant_N_per_m": 160, "ligand's_intrinsic_charge_e": -0.29, "ligand's_Bader_charge_e": -0.54, "electronic_energy_to_part_the_unrelaxed_fragments_kJ_per_mol": 330, "their_relaxation_afterwards_kJ_per_mol": {"the rest": -17, "the ligand": 0}}, "ceilings_on_the_rate": {"method": "A rough ceiling, as no path was searched: the equilibrium constant, times the rate at which the two products would rejoin if every collision of hard spheres 5 Å across did so, and at most kT/h. A barrier to rejoining, a change of spin or the need to line up makes the real rate lower, perhaps by powers of ten. It's the forward rate alone, in the high-pressure limit, so a small molecule at a reactor's pressure can be far slower, and a surface far faster. The rates aren't checked against measurements, and an error of 10 kJ/mol changes one 8-fold at 300 °C. The methods share their entropies, whose error can be tenfold too, and isn't in the spread.", "200 °C": {"log10_of_the_rate_per_s": {"ωB97M-V": -17.6, "PBE0-D3(BJ)": -16.0, "r²SCAN-D4": -16.5, "ωB97M(2)": -17.7, "CCSD(T)": -17.5}, "spread_across_methods_in_powers_of_ten": 1.7, "in_ωB97M-V": {"set_by": "the products' parting", "ΔH_kJ_per_mol": 314, "log10_of_the_prefactor_of_exp(−ΔH/RT)_per_s": 17.1}}, "300 °C": {"log10_of_the_rate_per_s": {"ωB97M-V": -11.6, "PBE0-D3(BJ)": -10.3, "r²SCAN-D4": -10.7, "ωB97M(2)": -11.7, "CCSD(T)": -11.6}, "spread_across_methods_in_powers_of_ten": 1.4, "in_ωB97M-V": {"set_by": "the products' parting", "ΔH_kJ_per_mol": 315, "log10_of_the_prefactor_of_exp(−ΔH/RT)_per_s": 17.1}}, "400 °C": {"log10_of_the_rate_per_s": {"ωB97M-V": -7.4, "PBE0-D3(BJ)": -6.3, "r²SCAN-D4": -6.6, "ωB97M(2)": -7.5, "CCSD(T)": -7.4}, "spread_across_methods_in_powers_of_ten": 1.2, "in_ωB97M-V": {"set_by": "the products' parting", "ΔH_kJ_per_mol": 316, "log10_of_the_prefactor_of_exp(−ΔH/RT)_per_s": 17.1}}}, "species": [{"species": "HfCp2H2", "name": "bis(cyclopentadienyl)dihydridohafnium", "formula": "C10H12Hf", "spin": "singlet", "starts_relaxed": {"by the learned potential": 32, "by DFT, until clearly higher": 1}, "in_PBE0-D3(BJ)": {"bonds_to_the_centre": [{"ligand": "Cp", "count": 2, "binds": "by 5 of its 5 possible donor atoms", "distances_Å": {"Hf–C": [2.453, 2.475, 2.487, 2.5, 2.501]}, "sum_of_those_bonds'_orders": 1.27, "ligand's_intrinsic_charge_e": -0.24}, {"ligand": "H", "count": 2, "distances_Å": {"Hf–H": 1.843}, "bond_order": 0.81, "relaxed_force_constant_N_per_m": 160, "ligand's_intrinsic_charge_e": -0.29}], "angles_degrees": {"Cp–Hf–Cp": [137], "Cp–Hf–H": [103], "H–Hf–H": [105]}, "centre's_charge_e": {"intrinsic": 1.06, "Bader": 2.1}, "dipole_moment_D": 2.24, "highest_filled_level_eV": -7.05, "orbital_gap_eV": 5.65, "zero_point_energy_kJ_per_mol": 477.1, "entropy_at_298_K_J_per_mol_K": 424, "strongest_harmonic_infrared_bands_[cm⁻¹,km/mol]": [[550, 124], [822, 278], [830, 67], [1653, 256], [1682, 218]], "atoms_Å": "Hf 0.000 0.000 0.000; C -2.262 0.639 -0.854; C -2.242 -0.762 -0.720; C -1.300 -1.276 -1.643; C -0.756 -0.187 -2.362; C -1.340 0.993 -1.863; H -2.852 1.327 -0.270; H -2.837 -1.342 -0.033; H -1.059 -2.318 -1.792; H -0.012 -0.248 -3.139; H -1.107 2.000 -2.173; C -0.041 -2.041 1.396; C 1.321 -1.790 1.144; C 1.664 -0.576 1.777; C 0.520 -0.079 2.431; C -0.544 -0.977 2.183; H -0.604 -2.894 1.050; H 1.981 -2.397 0.546; H 2.631 -0.099 1.737; H 0.460 0.832 3.002; H -1.554 -0.880 2.551; H 1.533 -0.036 -1.023; H -0.134 1.737 0.604"}}, {"species": "HfCp2H", "name": "bis(cyclopentadienyl)hydridohafnium", "formula": "C10H11Hf", "spin": "doublet", "⟨S²⟩_in_ωB97M-V": 0.752, "starts_relaxed": {"by the learned potential": 32, "by DFT, until clearly higher": 1}, "in_PBE0-D3(BJ)": {"bonds_to_the_centre": [{"ligand": "Cp", "count": 2, "binds": "by 5 of its 5 possible donor atoms", "distances_Å": {"Hf–C": [2.432, 2.45, 2.454, 2.494, 2.497]}, "sum_of_those_bonds'_orders": 1.35, "ligand's_intrinsic_charge_e": -0.32}, {"ligand": "H", "count": 1, "distances_Å": {"Hf–H": 1.87}, "bond_order": 0.78, "relaxed_force_constant_N_per_m": 153, "ligand's_intrinsic_charge_e": -0.34}], "angles_degrees": {"Cp–Hf–Cp": [143], "Cp–Hf–H": [109]}, "centre's_charge_e": {"intrinsic": 0.98, "Bader": 1.8}, "centre's_intrinsic_spin_population": 0.89, "dipole_moment_D": 1.76, "highest_filled_level_eV": -4.18, "orbital_gap_eV": 2.73, "zero_point_energy_kJ_per_mol": 455.3, "entropy_at_298_K_J_per_mol_K": 429, "strongest_harmonic_infrared_bands_[cm⁻¹,km/mol]": [[791, 139], [806, 24], [828, 52], [1033, 39], [1624, 268]], "atoms_Å": "Hf 0.000 0.000 0.000; C -1.914 1.266 -0.857; C -1.697 1.773 0.445; C -1.950 0.746 1.370; C -2.328 -0.415 0.657; C -2.321 -0.086 -0.723; H -1.841 1.823 -1.778; H -1.348 2.765 0.689; H -1.826 0.819 2.439; H -2.620 -1.360 1.087; H -2.597 -0.746 -1.531; C 1.167 -0.621 -2.067; C 2.182 -0.540 -1.087; C 1.956 -1.542 -0.128; C 0.797 -2.262 -0.499; C 0.318 -1.700 -1.710; H 1.086 -0.009 -2.952; H 2.968 0.198 -1.050; H 2.542 -1.700 0.764; H 0.388 -3.118 0.014; H -0.533 -2.047 -2.274; H 1.034 0.923 1.255"}}, {"species": "H", "name": "hydrogen atom", "formula": "H", "smiles": "[H]", "spin": "doublet", "⟨S²⟩_in_ωB97M-V": 0.75}], "run_times": ["search over shapes, conformers and spins, with the learned potential OrbMol-v2, 2 runs (22 to 23 atoms): 120 to 134 s each on 4 vCPUs (AMD EPYC).", "PBE0-D3(BJ) relaxations and vibrations, in the DFT code, 2 runs (22 to 23 atoms): 305 to 756 s each on 16 vCPUs (AMD EPYC).", "single points in four functionals, with PBE0's charges and bond orders, in the DFT code, 2 runs (22 to 23 atoms): 169 to 345 s each on 16 vCPUs (AMD EPYC).", "PBE0-D3(BJ) relaxations and vibrations, in the DFT code (1 atoms): 4 s on 4 vCPUs (Intel Xeon).", "single points in four functionals, with PBE0's charges and bond orders, in the DFT code (1 atoms): 7 s on 4 vCPUs (Intel Xeon).", "PBE0 single points without and with spin–orbit coupling, in the DFT code, 2 runs (22 to 23 atoms): 32 to 211 s each on 8 vCPUs (AMD EPYC).", "CCSD(T) in a triple-zeta basis, and MP2 in a quadruple-zeta one, in the DFT code, 2 runs (22 to 23 atoms): 32 to 125 s each on one H200.", "PBE0 single points without and with spin–orbit coupling, in the DFT code (1 atoms): 3 s on 4 vCPUs (AMD EPYC).", "CCSD(T) in a triple-zeta basis, and MP2 in a quadruple-zeta one, in the DFT code (1 atoms): 2 s on 4 vCPUs (AMD EPYC).", "PBE0-D3(BJ) single points of the two unrelaxed fragments, in the DFT code (22 atoms): 50 s on 8 vCPUs (AMD EPYC)."]}